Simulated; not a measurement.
{"formula": "Fe5NiPt6", "space_group": "Cmmm", "property": "magnetic ground state among collinear orders", "method": {"name": "r²SCAN", "program": "dft", "known_error": "On metals of V to Ni other than oxides and halides in our tests, it told rightly whether a magnet has a net moment or is an antiferromagnet in 82 of 96, made strong magnets' net moments 14% too large on average, and gave moments to 13 of 22 that have no magnetic order. Its competing phases and elements may have used any of our builds. Put on one zero, their energies agreed within 0.13 meV per atom in nine of ten, but about one magnetic run in fifty ended in another state."}, "notes": ["The moments are spins alone, and a site's is that within a sphere whose radius is about 0.4 of its atom's shortest bond.", "A label such as Fe1 counts that element's sites, in the structure's order.", "The values with spin–orbit coupling rest on a further run, with no atom moved and the spins started along c. All the others leave it out.", "Moments that are too large can reverse the polarisation's sign, as they do in iron.", "r²SCAN puts the magnetic metals Cr, Fe and Co too low in energy beside many of their compounds, so one that has been made can seem unstable, most of all where that element is among its competing phases.", "In our tests r²SCAN made most magnetic metals' net moments too large, a few by over half. A weak moment can be several times too large, and even a large one may not be real."], "caution": "Some of these results are doubtful; see the notes after them.", "values": {"magnetic_order": "ferromagnetic", "kind_of_order_is_decided_in_this_method": true, "net_moment_μB_per_formula_unit": 19.62, "magnetisation_T": 1.38, "site_moments_μB": {"Fe1": 3.34, "Fe2": 3.29, "Fe3": 3.42, "Ni": 0.9, "Pt1": 0.44, "Pt2": 0.44}, "spin_polarisation_at_fermi_level_percent": -45, "with_spin_orbit": {"sizes_of_spin_moments_μB": {"Fe": {"from": 3.29, "to": 3.43}, "Ni": 0.92, "Pt": 0.44}, "net_spin_moment_μB_per_formula_unit": 19.72}, "without_it_on_the_same_k_points": {"sizes_of_spin_moments_μB": {"Fe": {"from": 3.3, "to": 3.44}, "Ni": 0.94, "Pt": 0.45}, "net_spin_moment_μB_per_formula_unit": 19.82}, "list_of_orders": [{"order": "parallel spins", "energy_meV_per_magnetic_atom": 0}, {"order": "spins opposed in none of the Fe2–Fe2 pairs at 2.64 Å, none of the Fe3–Fe3 pairs at 2.88 Å and half of the Fe2–Fe3 pairs at 3.68 Å", "energy_meV_per_magnetic_atom": 33}, {"order": "spins opposed in none of the Fe2–Fe2 pairs at 2.64 Å, none of the Fe3–Fe3 pairs at 2.88 Å and all of the Fe2–Fe3 pairs at 3.68 Å", "energy_meV_per_magnetic_atom": 47}, {"order": "spins opposed in all of the Fe2–Fe2 pairs at 2.64 Å, all of the Fe3–Fe3 pairs at 2.88 Å and all of the Fe2–Fe3 pairs at 3.68 Å", "energy_meV_per_magnetic_atom": 77}]}, "structure": {"cell": {"a": 3.876, "b": 11.632, "c": 7.356}, "sites": [["Fe", "2a", 0, 0, 0], ["Fe", "4i", 0, 0.3273, 0], ["Fe", "4j", 0, 0.3417, 0.5], ["Ni", "2d", 0, 0, 0.5], ["Pt", "4l", 0, 0.5, 0.2464], ["Pt", "8n", 0, 0.1664, 0.2579]], "relaxed_in": "r²SCAN", "starting_structure": "a calculated one from the Alexandria database"}, "ground_state": {"method": "r²SCAN", "program": "dft", "energy_above_hull_meV_per_atom": 1}, "notes_on_the_results": {"notes": ["By their coarse meshes of k-points, the list's energies can be several meV off.", "The polarisation is averaged over about 0.1 eV, and is negative since it favours the minority spin.", "This is the lowest state found from 29 collinear starts. The list's distances and energies, per Fe or Ni atom, are from rougher runs with fewer k-points, on the structure relaxed from parallel spins. With the two compared states relaxed and with the full k-points, the best other state lies 30 meV per Fe or Ni atom higher. The list leaves out further states, from +65 up."]}}